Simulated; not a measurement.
{"formula": "Cr4OF11", "space_group": "P2", "property": "piezoelectric response", "method": {"name": "r²SCAN+U (U = 1 eV on Cr), from the Berry phases and stresses of strained cells, the Born charges and the vibrations at Γ, at 0 K, with those charges from Berry phases, and with the electronic permittivity in HSE06, in its magnetic order", "program": "dft", "known_error": "In our tests of r²SCAN on three crystals like wurtzite, d₃₃ was 2 to 20% from the measured one, and a soft crystal's coefficients, or those whose electrons' and atoms' parts largely cancel, can be much further off; none of those tests was on a magnet."}, "notes": ["Perturbation theory here doesn't take r²SCAN with spin, so the electronic permittivity, on which k² and g rest in part, is HSE06's. In our tests HSE06's electronic permittivity was 5% below the measured one in MnO, and 7 to 25% below PBEsol+U's in four oxides.", "The coefficients are the independent ones of one domain, in Voigt's notation, with x along a and y in the plane of a and b. e is for a held strain, and d for a free crystal. Both change sign in the inverted crystal.", "The remaining notes are on the crystal's structure and ground state.", "In our tests on five chlorides and bromides, the gap in r²SCAN with a U was up to 1.5 eV too narrow. We have tested no fluoride, whose gap may be several eV too narrow.", "r²SCAN+U can choose the wrong magnetic order, or give one to a crystal that really has none."], "caution": "Some of these results are doubtful; see the notes after them.", "structure": {"cell": {"a": 5.251, "b": 4.929, "c": 7.094, "beta": 95.22}, "sites": [["Cr", "2e", 0.0004, 0, 0.2375], ["Cr", "2e", 0.4992, 0.4951, 0.7498], ["O", "1a", 0, 0.126, 0], ["F", "1b", 0, 0.8792, 0.5], ["F", "1c", 0.5, 0.3557, 0], ["F", "1d", 0.5, 0.6328, 0.5], ["F", "2e", 0.1838, 0.6791, 0.1838], ["F", "2e", 0.1845, 0.3106, 0.6853], ["F", "2e", 0.315, 0.1803, 0.3164], ["F", "2e", 0.3152, 0.8107, 0.8175]], "relaxed_in": "r²SCAN+U (U = 1 eV on Cr)", "starting_structure": "a calculated one from the Alexandria database"}, "values": {"largest_longitudinal_e_C_per_m2": 0.08, "largest_longitudinal_d_pC_per_N": 0.5, "largest_shear_d_pC_per_N": 1.0, "size_of_hydrostatic_d_pC_per_N": 0.6, "largest_longitudinal_g_mV_m_per_N": 10.2, "largest_thickness_coupling_k2_percent": 0.1, "largest_shear_thickness_coupling_k2_percent": 0.1, "largest_clamped_film_e31f_C_per_m2": 0.05, "largest_harvesting_figure_GPa": 0.04, "e_C_per_m2": {"e14": 0.01, "e16": -0.09, "e21": -0.02, "e22": -0.04, "e23": -0.03, "e25": 0.01, "e34": 0.02, "e36": 0.0}, "d_pC_per_N": {"d14": 0.4, "d16": -0.9, "d21": 0.0, "d22": -0.5, "d23": -0.2, "d25": 0.0, "d34": 0.7, "d36": 0.0}, "elastic_constants_GPa": {"C11": 138, "C12": 61.2, "C13": -3.9, "C22": 101, "C23": -27.3, "C33": 202, "C44": 31.2, "C55": 33.6, "C66": 102, "C15": -14.1, "C25": -10.8, "C35": -21.7, "C46": 4.7}}, "ground_state": {"method": "r²SCAN+U", "program": "dft", "energy_above_hull_meV_per_atom": 30, "magnetic_order": "ferromagnetic", "kind_of_order_is_decided_in_this_method": false}, "notes_on_the_results": {"notes": ["The longitudinal e is largest in size along (x, y, z) = (0.76, 0.65, −0.07), at −0.08 C/m². Of that, +0.02 comes from the electrons with the atoms held, and −0.10 from the atoms' shifts.", "A plate's most nearly longitudinal thickness vibration has a coupling k² of up to 0.1%, with the plate's normal along (x, y, z) = (0.80, 0.61, 0.00). Along it, the static permittivity with the cell held is 6.1, and the stiffness against stretching is 192 GPa. A shear thickness vibration's k² is up to 0.1%, with the normal along (x, y, z) = (−1.00, 0.00, 0.06). Its motion is along (x, y, z) = (0.00, 1.00, 0.00), with an e of 0.09 C/m² in size and a stiffness at zero field of 101 GPa. The static permittivity along that normal is 6.6.", "In a film that its substrate holds in the plane, the transverse coefficient e₃₁,f, which is the charge on its faces for a stretch in the plane, is up to 0.05 C/m² in size, with the film's normal along (x, y, z) = (0.45, 0.23, 0.86). The harvesting figure e₃₁,f²/ε is under 0.1 GPa.", "In size, the largest longitudinal d is 0.5 pC/N, along (x, y, z) = (−0.48, 0.88, 0.07). The largest voltage coefficient g of a plate with electrodes on its faces, which is d over the free crystal's permittivity, both along its normal, is 10.2 mV m/N, along b. The largest shear coefficient of any cut is 1.0 pC/N in size, with the field along (x, y, z) = (0.79, 0.00, 0.62), and the shear in the plane normal to the field. The hydrostatic coefficient, which is the polarisation that an equal pressure on all sides gives, is 0.6 pC/N in size. For a field along the polar axis, in whichever sense gives the larger result, the least of the three principal strain coefficients is 0.0 pC/N. That is no further from zero than its error of 0.8 pC/N, so its sign isn't settled.", "No total e here reaches 0.1 C/m², and two programs' values can differ by 0.02 C/m², so e and the figures that follow from it are rough.", "For comparison, the crystal was relaxed again and calculated wholly in PBEsol, with a U of 2.8 eV on Cr. Its volume there is 0.2% larger. Its gap on the k-mesh is then 0.60 eV. That gives a largest longitudinal e of 0.09 C/m² and d of 0.6 pC/N. That relaxation, and any run in PBEsol with phonons or Berry phases, count in this record's times, but not in its values.", "The remaining notes are on the crystal's structure and ground state.", "The magnetic order is undecided, since the lowest states are too close to rank with confidence."]}, "run_times": {"this_property": ["r²SCAN+U finite-difference Γ-point phonons with their ground state (16 atoms, 140 k-points, spin-polarised): 23 min on 16 vCPUs (Intel Xeon).", "r²SCAN+U single point with Berry-phase polarisation, 58 runs (16 atoms, spin-polarised): from 24 s (336 k-points) to 2.8 min (567 k-points) on 16 vCPUs, summing to 73 min.", "HSE06 single point (16 atoms, 48 k-points, spin-polarised): 2.7 min on 16 vCPUs (Intel Xeon).", "HSE06 DFPT permittivity and Born charges with their ground state (16 atoms, 48 k-points, further k-points of its own for the field's response, spin-polarised): 20 min on 32 vCPUs (Intel Xeon).", "PBEsol+U single point, 4 runs (16 atoms, spin-polarised): from 11 s (36 k-points, light settings) to 20 s (60 k-points) on 4 vCPUs (Intel Xeon), summing to 61 s.", "PBEsol+U single point, 2 runs (16 atoms, spin-polarised): 30 s (256 k-points) and 40 s (200 k-points) on 16 vCPUs (Intel Xeon).", "PBEsol+U search for the lowest filling of the orbitals, 2 runs (16 atoms, 18 k-points, spin-polarised, light settings): 9 to 37 s each on 4 vCPUs (Intel Xeon).", "PBEsol+U relaxation (16 atoms, 96 k-points, spin-polarised, 6 steps): 24 s on 16 vCPUs (Intel Xeon).", "PBEsol+U single point with band energies, 2 runs (16 atoms, 200 k-points, spin-polarised): 24 s (bands at 38 k-points) and 40 s (bands at 212 k-points) on 16 vCPUs (Intel Xeon).", "PBEsol+U DFPT Γ-point phonons, permittivity and Born charges with their ground state (16 atoms, 200 k-points, further k-points of its own for the field's response, spin-polarised): 5.1 min on 16 vCPUs (Intel Xeon).", "PBEsol+U single point with Berry-phase polarisation, 9 runs (16 atoms, 567 k-points, spin-polarised): 19 to 78 s each on 16 vCPUs, summing to 7.1 min.", "Together these used 41 vCPU-hours."]}}